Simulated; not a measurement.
{"formula": "Bi2PoO4Se", "space_group": "P4/mmm", "property": "relaxed structure and formation energy", "method": {"name": "r²SCAN", "program": "dft", "known_error": "On oxides and halides in our tests, it missed measured formation enthalpies by 0.07 eV per atom and volumes by 1% on average."}, "notes": ["A learned potential took the relaxation's first steps, and DFT finished it. No distortion of lower symmetry was looked for, except any that an order of spins or orbitals brings, so the crystal may be unstable against one.", "The values with spin–orbit coupling rest on a further run, with no atom moved. All the others leave it out. In our tests on four compounds of Pb, formation energies lay 0.12 eV per atom below measured enthalpies on average without the coupling, and 0.03 below with it.", "The hull is built from a list of measured and predicted phases of these elements, in the same method. Most of those were relaxed by a learned potential and then loosely by DFT, which in a few left the potential's cell as it was.", "Without spin–orbit coupling, which lowers free atoms of Tl, Pb, Bi and Po, the cohesive energy is too high.", "The density takes Po's mass number as 209.", "Our list of phases has no other structure of this formula, so none was compared.", "Nearly all the compounds of Po from which the hull is built are copies of like elements' compounds, so a missing competing phase is likelier than usual.", "Polonium has no stable isotope, so this crystal is radioactive.", "Its two gaps alone don't show whether spin–orbit coupling has inverted the bands.", "Without spin–orbit coupling, the gap in r²SCAN of a compound of Pb, Bi or Po can be far wider than the real one, as it is in PbTe and Bi₂Te₃.", "With spin–orbit coupling a gap in r²SCAN is usually too narrow, unless the bands are inverted, so it needn't be nearer the real one than the gap without."], "values": {"formation_energy_eV_per_atom": -1.037, "energy_above_hull_meV_per_atom": 27, "cohesive_energy_eV_per_atom": 3.61, "band_gap_eV": 0.94, "gap_is_direct": false, "least_direct_gap_eV": 1.76, "density_g_per_cm3": 9.58, "volume_Å3_per_atom": 16.68, "magnetic_order": "none", "formation_energy_with_spin_orbit_eV_per_atom": -0.837, "band_gap_with_spin_orbit_eV": 0.62, "least_direct_gap_with_spin_orbit_eV": 1.24, "dimensions_of_bonding": 3, "is_polar": false, "nearest_neighbours_Å": {"Bi–O": 2.32, "Po–O": 2.36, "Bi–Se": 3.29}, "neighbours": {"Bi": "4 O at 2.32 Å and 4 Se at 3.29 Å", "Po": "8 O at 2.36 Å [PoO₈ cube]", "O": "2 Bi at 2.32 Å and 2 Po at 2.36 Å", "Se": "8 Bi at 3.29 Å"}, "shortest_distances_of_other_pairs_Å": {"Bi–Bi": 3.63, "Bi–Po": 3.8, "Po–Po": 3.88}, "lowest_mixture_of_other_formulas": [{"formula": "Bi2O2Se", "space_group": "I4/mmm", "share_of_atoms": 0.625, "formation_energy_eV_per_atom": -1.048, "structure_is_from": "the Materials Project"}, {"formula": "PoO2", "space_group": "Pbca", "share_of_atoms": 0.375, "formation_energy_eV_per_atom": -1.09, "structure_is_by_analogy": true}], "energy_above_that_mixture_meV_per_atom": 27}, "structure": {"cell": {"a": 3.877, "c": 8.879}, "sites": [["Bi", "2g", 0, 0, 0.2957], ["Po", "1c", 0.5, 0.5, 0], ["O", "4i", 0, 0.5, 0.1526], ["Se", "1d", 0.5, 0.5, 0.5]], "relaxed_in": "r²SCAN", "before_relaxation": {"source": "a guess, made by putting other elements into another crystal's structure, with its cell estimated from like compounds, by learned potentials and a fit to DFT's volumes", "space_group": "P4/mmm", "cell": {"a": 3.871, "c": 8.902}, "sites": [["Bi", "2g", 0, 0, 0.2961], ["Po", "1c", 0.5, 0.5, 0], ["O", "4i", 0, 0.5, 0.1545], ["Se", "1d", 0.5, 0.5, 0.5]]}}, "notes_on_the_results": {"notes": ["Through its 4 O and 4 Se, Bi shares faces with 5 Bi, edges with 4 Bi and 4 Po, and corners with 8 Bi. Through its 8 O, Po shares edges with 8 Bi and 4 Po.", "The formation energy is relative to rhombohedral Bi, simple cubic Po, O₂ molecules and trigonal Se.", "The PoO₂ in the mixture lies 73 meV per atom below a measured form, which is in space group Fm-3m (COD 1534201).", "The relaxed crystal is itself among the listed phases, one built by analogy with a form of CeBi₂O₄Se.", "No moments survive from a start with parallel spins.", "The band gap is indirect, from R to Γ. The least direct gap lies at Γ."]}, "run_times": {"relaxation_and_ground_state": ["The learned potential PET-MAD, first guess at the structure, which DFT may not use (8 atoms): 14 s on 4 vCPUs (AMD EPYC).", "r²SCAN single point, 2 runs (8 atoms): 7 s (75 k-points) and 31 s (72 k-points, spin-polarised) on 4 vCPUs (Intel Xeon).", "r²SCAN relaxation, 2 runs (8 atoms): 56 s (294 k-points, 4 steps) and 83 s (128 k-points, 9 steps) on 4 vCPUs (Intel Xeon).", "r²SCAN single point with band energies, 2 runs (8 atoms, 72 k-points): 14 s (bands at 25 k-points) and 15 s (bands at 64 k-points) on 4 vCPUs (Intel Xeon).", "r²SCAN+SOC single point with band energies (8 atoms, 75 k-points, bands at 10 k-points): 60 s on 4 vCPUs (Intel Xeon).", "r²SCAN+SOC single point with band energies (8 atoms, 75 k-points, with a search for the band edges over many further k-points): 71 s on 16 vCPUs (AMD EPYC).", "Together these used 38 vCPU-minutes."]}}